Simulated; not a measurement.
{"formula": "Ca2GeO4", "space_group": "Fddd", "property": "band gap", "method": {"name": "HSE06, without phonons or spin–orbit coupling, but for the values that name the coupling", "program": "dft"}, "notes": ["HSE06's band edges were sought on its k-mesh, at points where the ground state's bands lie at or near their edges, and where its own levels pointed to a narrower gap. So a place that symmetry doesn't fix is usually taken from those bands, and is only rough.", "Coordinates of k are in the reciprocal axes of the conventional cell."], "structure": {"origin_choice": 2, "cell": {"a": 6.308, "b": 10.105, "c": 12.242}, "sites": [["Ca", "16f", 0.125, 0.4371, 0.125], ["Ge", "8a", 0.125, 0.125, 0.125], ["O", "32h", 0.0371, 0.2629, 0.447]], "relaxed_in": "r²SCAN", "starting_structure": "a calculated one from the Alexandria database"}, "values": {"band_gap_eV": 5.4, "gap_type": "indirect", "valence_top_at": "near k = (0, 0.52, 0)", "conduction_bottom_at": "Γ", "least_direct_gap_eV": 5.47, "least_direct_gap_at": "Γ", "band_gap_with_spin_orbit_eV": 5.4}, "ground_state": {"method": "r²SCAN", "program": "dft", "energy_above_hull_meV_per_atom": 26, "band_gap_eV": 4.32, "magnetic_order": "none"}, "notes_on_the_results": {"notes": ["Spin–orbit coupling doesn't change the gap in r²SCAN on this structure, and so is taken not to change HSE06's.", "The remaining notes are on the crystal's structure and ground state.", "The crystal lies 26 meV per atom above another structure of this formula, a measured one (COD 2104154) in space group Pnma."], "on_the_method": {"known_error": "In our tests on crystals other than halides to which it gave 4 to 6 eV, HSE06 missed 14 measured band gaps by 0.4 eV on average, nearly always too narrow, and 28 edges of absorption by as much, either way."}}, "run_times": {"this_property": ["HSE06 single point with band energies (14 atoms, 32 k-points, bands at 2 k-points): 17 s on 16 vCPUs (AMD EPYC).", "r²SCAN+SOC single point with band energies (14 atoms, 48 k-points, with a search for the band edges over many further k-points): 11 s on 16 vCPUs (AMD EPYC).", "Together these used 7.5 vCPU-minutes.", "Of these, the runs added for a study of the band edges with spin–orbit coupling (methods run: r²SCAN+SOC) used 2.9 vCPU-minutes.", "A calculation may also rest on runs that weren't added for it."]}}